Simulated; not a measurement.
{"formula": "Ti2TeS6", "space_group": "C2/m", "property": "effective masses", "method": {"name": "r²SCAN+rVV10 without spin–orbit coupling or phonons, as the bare bands' conductivity masses, averaged over each edge's carriers at 300 K", "program": "The DFT code and BoltzTraP2 26.3.1"}, "notes": ["A carrier's mass is the harmonic mean over directions.", "The distance to the next band is the least at one k-point, among the states within 0.1 eV of the edge.", "Coordinates of k are in the reciprocal axes of the conventional cell."], "caution": "Some of these results are doubtful; see the notes after them.", "values": {"electron_mass_mₑ": 0.82, "electron_masses_by_direction_mₑ": {"along b": 0.38, "at 5° from the normal to the ab plane": 1.2, "at 5° from a": 6.8}, "electron_mass_within_layers_mₑ": 0.64, "electron_density_of_states_mass_mₑ": 1.7, "effective_density_of_conduction_states_at_300_K_per_cm3": 5.5e+19, "conduction_bottom_at": "near k = (0.27, 0, 0)", "distance_to_the_next_conduction_band_eV": 0.25, "hole_mass_mₑ": 0.67, "hole_masses_by_direction_mₑ": {"at 23° from the normal to the ab plane": 0.43, "along b": 0.57, "along [10−1]": 2.5}, "hole_mass_within_layers_mₑ": 0.51, "hole_density_of_states_mass_mₑ": 0.83, "effective_density_of_valence_states_at_300_K_per_cm3": 1.9e+19, "valence_top_at": "zone-boundary point k = (0, 0, 0.5)", "distance_to_the_next_valence_band_eV": 0.67}, "structure": {"cell": {"a": 15.708, "b": 3.529, "c": 7.232, "beta": 103.86}, "sites": [["Ti", "4i", 0.3272, 0, 0.6569], ["Te", "2a", 0, 0, 0], ["S", "4i", 0.1703, 0, 0.1054], ["S", "4i", 0.1707, 0, 0.576], ["S", "4i", 0.489, 0, 0.7302]], "relaxed_in": "r²SCAN+rVV10", "starting_structure": "a calculated one from the Alexandria database"}, "ground_state": {"method": "r²SCAN+rVV10", "program": "dft", "energy_above_hull_meV_per_atom": 64, "magnetic_order": "none"}, "notes_on_the_results": {"notes": ["The gap of these bands, 0.25 eV, is well under HSE06's with spin–orbit coupling, 0.65, so their edges may be other states than the real ones, or have other shapes.", "The remaining notes are on the crystal's structure and ground state.", "In r²SCAN+rVV10, a gap as narrow as this crystal's is often half the real one, or less."], "on_the_method": {"known_error": "These bands' gap is far from HSE06's, which our tests don't cover, and a light band's mass can then be off by a factor of two or more."}}, "run_times": {"this_property": ["r²SCAN+rVV10 single point with band energies, 5 runs (9 atoms, 135 k-points): from 9 s (bands at 320 k-points) to 11 s (bands at 257 k-points) on 16 vCPUs (AMD EPYC), summing to 51 s.", "r²SCAN+rVV10 single point with band energies (9 atoms, 135 k-points, bands at 1 k-point): 9 s on 4 vCPUs (AMD EPYC).", "BoltzTraP2, band interpolation and Boltzmann transport (9 atoms, 3 bands, 601 irreducible k-points): 5 s on 4 vCPUs (Intel Xeon).", "Together these used 15 vCPU-minutes."]}}